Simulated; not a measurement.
{"material": "amorphous Ta₆₉Si₃₁ oxide", "family": "optical oxide films and glasses", "design": {"base": "Ta", "second": "Si", "second_percent": 31, "third": null, "third_percent": 0, "fourth": null, "fourth_percent": 0}, "nominal_atomic_percent": {"O": 70.1, "Si": 9.27, "Ta": 20.63}, "method": "One cell of this glass, which learned potentials quenched from the melt and DFT then relaxed. One cell's values scatter about the glass's. Springs kept the hot anions from pairing. So fast a quench leaves more disorder than a real glass has, and the composition may really crystallise or unmix. VASP then calculated the cells in r²SCAN+rVV10 at one k-point, without spin. A cell counts as relaxed if no force is over 0.15 eV/Å. A learned potential proposes how the ions follow a strain or a field, and directions in which it slides are pinned. That can leave one cell's modulus a fifth too high. The moduli are Voigt's averages, an upper bound. Neighbours are counted within 1.32 times the cation's usual distance to its three nearest anions, and their means are over the cations. The mean bond length averages each kind of bond's median. The formation energy is from the elements' crystals and molecules, whose runs had their own cutoff and k-meshes, with no correction. The electrons' responses are plain r²SCAN's. The spectrum is of independent electrons on a finer mesh, with the empty bands raised by HSE06's shift. Tauc's line is fitted where α is 30,000 to 200,000 per cm, and no gap is given where it ends well below the cells' lowest transitions. The index is at 633 nm, from ε∞ in a finite field, with that spectrum's dispersion.", "check_against_measurements": {"summary": "Against measurements on dense films and bulk glasses of oxides and oxynitrides, this method's mean error, and its root-mean-square error in a change, were: density 1% low and 5% (45 cases); Young's modulus 18% low and 21% (29 cases); index 1% high and 3% (34 cases); dielectric constant κ 3% low and 37% (76 cases); Tauc gap 13% low and 23% (31 cases, and 1 with no value). Over amorphous materials of all sorts, they were 1% high and 2% for 50 bond lengths, and 1% high and 13% for 53 coordination numbers. No formation energy or thermal conductivity was compared.", "properties": {"density": {"bar": "met", "least_change_taken_as_resolved": "12%"}, "Young's modulus": {"bar": "missed, with an error in a change of 21% (23% among films), against a bar of 11% and 64% for predicting no change", "least_change_taken_as_resolved": "26%"}, "refractive index": {"bar": "missed, with an error in a change of 4.1% among films, against a bar of 3.5% and 19% for predicting no change", "least_change_taken_as_resolved": "7%"}, "dielectric constant κ": {"bar": "missed, with an error in a change of 37% (45% among films), against a bar of 15% and 90% for predicting no change", "least_change_taken_as_resolved": "57%"}, "Tauc gap": {"bar": "missed, with an error in a change of 23%, against a bar of 9% and 39% for predicting no change", "least_change_taken_as_resolved": "26%"}, "mean bond length": {"bar": "missed, with an error in a change of 2.7% among films, against a bar of 2% and 22% for predicting no change", "least_change_taken_as_resolved": "4%"}, "mean coordination number": {"bar": "missed, with an error in a change of 13% (15% among films), against a bar of 10% and 69% for predicting no change", "least_change_taken_as_resolved": "17%"}}}, "atoms_in_the_cell": {"O": 68, "Si": 9, "Ta": 20}, "density_g_per_cm3": 5.919, "youngs_modulus_gpa": 75.488, "mean_coordination": 5.069, "mean_bond_length_angstrom": 1.866, "formation_energy_ev_per_atom": -2.999, "bulk_modulus_gpa": 58.566, "shear_modulus_gpa": 29.369, "failures": [], "structure_from_the_learned_potential": {"cubic_cell_side_angstrom": 11.229, "positions_angstrom": {"O": [[5.307, 7.871, 0.583], [4.09, 1.479, 9.352], [4.66, 6.754, 6.689], [4.797, 1.476, 7.056], [11.184, 3.921, 7.166], [0.308, 9.806, 9.075], [2.316, 6.16, 1.375], [8.775, 5.787, 3.304], [9.036, 10.584, 8.993], [7.528, 5.976, 7.877], [1.758, 10.899, 2.546], [9.7, 9.159, 3.979], [0.156, 4.063, 4.35], [0.968, 1.934, 8.855], [3.428, 8.793, 5.616], [5.682, 9.729, 7.105], [8.331, 4.612, 1.016], [9.86, 1.245, 7.466], [0.761, 5.346, 10.914], [2.135, 11.229, 10.552], [8.98, 5.014, 5.895], [8.112, 0.206, 3.79], [9.205, 5.603, 9.937], [3.977, 10.637, 3.905], [10.341, 11.071, 2.162], [3.662, 10.194, 8.472], [4.081, 8.162, 2.913], [11.197, 11.209, 4.619], [5.993, 11.092, 10.05], [3.066, 3.701, 9.452], [8.636, 3.461, 8.16], [0.588, 1.89, 3.028], [2.169, 8.425, 10.946], [0.449, 6.433, 6.946], [4.125, 4.129, 1.206], [1.952, 2.909, 0.347], [5.79, 1.676, 3.712], [6.496, 9.901, 1.827], [8.391, 7.982, 9.333], [5.587, 2.019, 1.011], [4.174, 10.996, 1.279], [0.391, 9.04, 5.843], [5.947, 3.769, 8.249], [10.291, 6.412, 1.294], [6.876, 3.723, 2.995], [4.183, 4.34, 3.846], [6.432, 6.187, 2.374], [7.61, 2.626, 5.774], [8.163, 8.268, 2.414], [7.235, 0.467, 7.621], [3.426, 3.968, 6.66], [10.875, 6.751, 4.524], [3.953, 5.95, 10.42], [10.863, 3.878, 1.718], [0.309, 8.191, 2.214], [2.529, 6.329, 5.183], [9.313, 2.705, 3.462], [10.985, 7.768, 10.431], [9.274, 10.271, 6.339], [10.283, 3.132, 10.273], [2.39, 8.135, 7.889], [5.998, 4.821, 5.737], [7.819, 0.541, 1.152], [9.204, 9.592, 0.415], [3.391, 1.757, 2.75], [5.918, 8.721, 4.288], [6.636, 6.214, 10.313], [5.001, 7.934, 9.197]], "Si": [[0.359, 0.308, 3.068], [7.945, 6.416, 9.377], [7.629, 5.066, 2.399], [3.313, 0.126, 2.612], [4.319, 9.091, 4.247], [5.212, 6.96, 10.493], [8.805, 0.016, 7.557], [10.831, 3.14, 3.121], [10.398, 9.943, 5.219]], "Ta": [[4.137, 5.231, 5.489], [10.782, 5.182, 5.718], [5.97, 0.231, 0.676], [4.399, 8.411, 7.494], [1.603, 7.67, 6.195], [10.08, 4.679, 0.162], [5.436, 0.082, 8.19], [5.992, 8.043, 2.377], [4.306, 3.046, 8.095], [10.385, 2.781, 8.397], [4.826, 2.963, 2.609], [0.855, 7.221, 0.689], [7.621, 2.038, 4.04], [2.755, 4.785, 0.13], [2.058, 9.628, 9.557], [9.746, 9.124, 9.982], [8.561, 10.338, 2.23], [2.289, 1.853, 10.115], [7.444, 4.329, 6.92], [9.882, 7.363, 2.994]]}}, "structure_relaxed_by_dft": {"cubic_cell_side_angstrom": 11.164, "positions_angstrom": {"O": [[5.277, 7.848, 0.57], [4.089, 1.471, 9.299], [4.607, 6.708, 6.615], [4.723, 1.476, 6.987], [0.004, 3.878, 7.156], [0.29, 9.737, 8.995], [2.288, 6.092, 1.411], [8.736, 5.725, 3.317], [8.99, 10.616, 8.99], [7.475, 5.96, 7.788], [1.77, 10.808, 2.57], [9.632, 9.109, 3.967], [0.22, 4.067, 4.319], [0.972, 1.871, 8.805], [3.36, 8.737, 5.571], [5.644, 9.692, 7.032], [8.28, 4.592, 0.992], [9.812, 1.239, 7.343], [0.754, 5.342, 10.825], [2.122, 11.131, 10.517], [8.965, 4.949, 5.861], [8.123, 0.15, 3.863], [9.165, 5.583, 9.845], [3.985, 10.605, 3.921], [10.304, 11.005, 2.142], [3.635, 10.148, 8.408], [4.023, 8.142, 2.87], [11.108, 0.009, 4.618], [5.985, 10.995, 9.989], [3.033, 3.679, 9.403], [8.584, 3.43, 8.1], [0.632, 1.882, 3.016], [2.178, 8.344, 10.875], [0.437, 6.403, 6.998], [4.14, 4.124, 1.149], [1.936, 2.891, 0.363], [5.804, 1.562, 3.539], [6.489, 9.843, 1.838], [8.321, 7.968, 9.242], [5.526, 2.038, 0.892], [4.178, 10.923, 1.283], [0.352, 9.023, 5.869], [5.915, 3.75, 8.199], [10.251, 6.368, 1.325], [6.84, 3.678, 2.962], [4.148, 4.295, 3.777], [6.384, 6.135, 2.361], [7.502, 2.589, 5.725], [8.118, 8.189, 2.415], [7.182, 0.504, 7.576], [3.368, 3.948, 6.584], [10.849, 6.756, 4.573], [3.909, 5.938, 10.341], [10.814, 3.857, 1.699], [0.327, 8.162, 2.257], [2.444, 6.255, 5.13], [9.299, 2.681, 3.48], [10.885, 7.757, 10.432], [9.166, 10.171, 6.335], [10.205, 3.076, 10.23], [2.362, 8.093, 7.845], [5.964, 4.809, 5.652], [7.768, 0.616, 1.278], [9.086, 9.565, 0.427], [3.383, 1.766, 2.714], [5.866, 8.629, 4.282], [6.6, 6.173, 10.241], [4.983, 7.904, 9.125]], "Si": [[0.374, 0.306, 3.067], [7.894, 6.393, 9.287], [7.592, 5.03, 2.385], [3.317, 0.133, 2.615], [4.275, 9.042, 4.222], [5.181, 6.93, 10.42], [8.738, 0.036, 7.521], [10.807, 3.131, 3.11], [10.305, 9.908, 5.217]], "Ta": [[4.093, 5.202, 5.411], [10.768, 5.14, 5.725], [5.958, 0.246, 0.673], [4.364, 8.369, 7.425], [1.544, 7.62, 6.143], [10.029, 4.654, 0.142], [5.388, 0.095, 8.145], [5.955, 7.995, 2.366], [4.263, 3.043, 8.019], [10.333, 2.731, 8.351], [4.837, 2.954, 2.536], [0.87, 7.198, 0.724], [7.597, 1.979, 3.996], [2.728, 4.751, 0.11], [2.041, 9.546, 9.478], [9.662, 9.098, 9.929], [8.527, 10.262, 2.258], [2.29, 1.812, 10.076], [7.388, 4.291, 6.858], [9.835, 7.305, 3.017]]}}, "run_times": ["melt and quench on the learned potential PET-MAD-S 1.6 (with VASP's single points, to correct its pressure), 6 runs (97 atoms): 3,244 to 5,644 s each on 4 vCPUs (Intel Xeon).", "r²SCAN+rVV10 relaxation in VASP, 6 runs (97 atoms): 358 to 1,249 s each on 16 vCPUs (AMD EPYC, Intel Xeon).", "r²SCAN response to a field in VASP, 4 runs (97 atoms): 1,051 to 2,048 s each on 16 vCPUs (AMD EPYC, Intel Xeon).", "r²SCAN+rVV10 force constants in VASP, 4 runs (97 atoms): 510 to 907 s each on 16 vCPUs (AMD EPYC, Intel Xeon).", "r²SCAN+rVV10 elastic constants in VASP, 6 runs (97 atoms): 760 to 1,517 s each on 16 vCPUs (AMD EPYC, Intel Xeon).", "HSE06 levels in VASP, 4 runs (97 atoms): 183 to 282 s each on 16 vCPUs (AMD EPYC, Intel Xeon).", "r²SCAN optical spectrum in VASP, 4 runs (97 atoms): 427 to 927 s each on 16 vCPUs (AMD EPYC, Intel Xeon).", "r²SCAN response to a field in VASP (again, by damped steps, as the Born charges had missed their sum rule), 2 runs (97 atoms): 2,584 to 3,158 s each on 16 vCPUs (AMD EPYC)."]}